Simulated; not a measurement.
{"material": "amorphous SiO₂/largely crystalline HfO₂ with an oxide layer of 75% Pb and 25% Sr", "family": "dipole layers between amorphous silica and largely crystalline hafnia", "design": {"dopant": "Pb", "codopant": "Sr", "share": 25}, "added_cations_1e14_per_cm2": {"Pb": 5.44, "Sr": 1.81}, "method": "Learned potentials made this structure. NEP89 quenched the two films, and PET-MAD relaxed them, and then, with every mass set to 25 u, melted the middle of the stack at 5000 K, held it at 3200 K for 4.5 ps, cooled it to 1400 K in 9 ps and then to 100 K, and relaxed it. r²SCAN at 500 eV (PAW, Γ point, dipole correction) then relaxed it for up to 12 steps, towards 0.12 eV/Å. Atoms tagged 0 stayed where the potentials put them, and those tagged 2 moved as one body. The undoped stacks' and crystalline oxides' values were calculated beforehand in the DFT code, with the same PAW files. A threshold shift is the vacuum step of a blank, which is the same stack with a layer of HfO₂, less this stack's.", "check_against_measurements": "This method missed its check: for six elements, differences between mean shifts were 0.32 V off, where 0.25 was allowed and predicting no change gives 0.44. That supports a large change's direction, and not its size. The other quantities are unchecked. No measured shift was compared for Pb. Measured with Sr alone, in other stacks: the most negative of five caps of unknown dose (Kirsch et al., Applied Physics Letters, 2008), whose shifts were 0.25 to 0.6 V in size (Sivasubramani et al., VLSI Symposium 2007).", "limits": "There is no silicon channel, gate metal or fixed charge, and the layer was put at the interface by hand. The potentials have no explicit long-range electrostatics. PET-MAD's energies favour large dipoles more than r²SCAN's do, so it probably exaggerates differences between layers. The slab's free faces can set its gap. The melt's height is fixed by an assumed volume for each oxide, which the added thickness mostly repeats.", "note": "This is one small glass. Its step scatters from glass to glass by 0.6 to 1.2 V, depending on the layer, so only the mean of many is a prediction. A state's shares are as the DFT code divides it among the atoms, and another division would give other shares.", "zero_of_the_shifts": "The blank only adds HfO₂ to HfO₂, which should shift nothing, yet its vacuum step lies 0.26 ± 0.05 V from that of the stack with no layer, for an unknown cause. So the zero of these shifts is unsure by about that much, and those from the blank were mostly more negative than the measured ones.", "threshold_shift_of_all_cells_V": {"mean": -1.01, "standard_error": 0.082, "cells": 128, "mean_from_the_stack_with_no_layer": -0.745}, "r2SCAN": {"vacuum_step_hafnia_less_silica_eV": -0.659, "slab_gap_eV": 3.29, "highest_filled_state_shares": {"O": 0.73, "Si": 0.0, "Hf": 0.05, "Pb": 0.22, "Sr": 0.0}, "lowest_empty_state_shares": {"O": 0.38, "Si": 0.02, "Hf": 0.01, "Pb": 0.59, "Sr": 0.0}, "threshold_shift_V": -0.68, "largest_force_left_eV_per_angstrom": 0.212, "dopants": {"Pb": {"effective_coordination_number": 3.98, "oxygen_bond_angstrom": 2.373, "share_of_its_oxygens_on_Si": 0.25, "share_of_its_oxygens_on_Hf": 0.9}, "Sr": {"effective_coordination_number": 5.78, "oxygen_bond_angstrom": 2.542, "share_of_its_oxygens_on_Si": 0.6, "share_of_its_oxygens_on_Hf": 0.6}}, "Si_O_Si_bridges": 45, "oxygens_on_one_Si": 7, "O_O_bonds": 0}, "structure_from_the_learned_potentials": {"cell_angstrom": [10.5, 10.5, 30.0], "elements": "O Si O O O O Si O O O Si O O O Si O O Si O Si O Si O O O Si O Si Si O Si Si O O O O Si O O O O O Si O O O O O Si Si Si Si O O O O O O O O Si O O Si Si Si O O Si O Si O Hf O O O Hf Hf Hf O O O Hf Hf O O O Hf Hf O O Hf O O O O Hf O O Hf Hf Hf O O O O O O Hf O Hf O O O O O Hf O Hf Hf O Hf O Hf O O O O O O Hf O Hf O O O O O Hf Hf O O O O O Pb Sr Pb Pb O O O Sr O O O Pb Pb O Pb", "tags": "1010111101100101101110101000101111011100001000010010101001000001011011002222222111221221121211111221122211222111212121212121212122112212121112111111111111111111", "positions_angstrom": [[6.824, 2.234, 14.526], [9.276, 6.598, 9.13], [1.42, 9.968, 10.49], [2.996, 5.014, 5.413], [7.351, 1.667, 12.043], [6.732, 6.662, 12.253], [9.992, 4.274, 13.172], [0.198, 10.058, 12.728], [1.563, 6.036, 7.144], [8.845, 6.4, 10.667], [0.159, 0.223, 11.251], [9.256, 2.443, 7.698], [2.486, 1.594, 9.138], [5.282, 9.54, 13.196], [8.118, 1.306, 7.587], [9.169, 0.036, 10.665], [3.303, 3.416, 13.699], [5.619, 5.34, 8.684], [3.85, 0.268, 11.434], [2.81, 0.322, 10.146], [9.229, 2.834, 13.588], [3.418, 9.474, 7.667], [4.721, 2.516, 16.115], [8.483, 7.932, 8.612], [6.51, 10.234, 10.803], [4.455, 5.193, 6.116], [5.246, 6.572, 5.754], [1.819, 4.564, 6.481], [5.995, 3.321, 15.482], [4.248, 5.209, 7.774], [5.243, 9.668, 11.602], [10.457, 3.029, 10.49], [0.433, 4.68, 14.423], [8.942, 2.566, 10.387], [0.328, 7.123, 9.077], [4.799, 8.049, 11.125], [9.523, 9.324, 13.611], [0.166, 4.176, 11.674], [0.644, 3.569, 8.985], [4.739, 2.2, 7.83], [10.146, 8.079, 6.703], [4.772, 8.794, 7.092], [8.352, 6.709, 12.186], [6.522, 4.073, 8.165], [7.016, 1.912, 6.553], [3.622, 9.763, 9.27], [6.17, 6.789, 8.212], [8.539, 0.181, 13.933], [5.922, 2.996, 7.074], [5.887, 7.631, 6.839], [7.804, 1.022, 10.56], [8.675, 8.676, 7.186], [4.262, 5.873, 12.593], [8.685, 10.321, 7.235], [0.753, 1.739, 11.163], [0.257, 4.085, 6.378], [2.465, 3.141, 7.002], [8.762, 8.185, 12.715], [2.119, 8.528, 7.52], [7.323, 1.287, 9.001], [10.026, 3.853, 7.831], [3.101, 0.407, 6.934], [5.366, 3.873, 5.814], [5.314, 6.536, 11.517], [0.922, 7.451, 7.583], [8.013, 1.714, 13.499], [8.869, 5.48, 13.1], [9.201, 5.213, 8.231], [3.973, 4.846, 13.898], [5.355, 5.486, 10.27], [3.167, 1.871, 7.682], [7.318, 8.254, 6.349], [9.699, 2.581, 23.057], [8.344, 9.585, 24.518], [3.094, 6.081, 24.528], [8.344, 6.08, 24.519], [9.712, 6.08, 23.05], [7.042, 4.328, 24.156], [9.712, 9.582, 23.049], [3.121, 5.79, 14.932], [7.129, 8.788, 19.311], [9.353, 4.455, 18.782], [1.797, 7.83, 24.157], [7.049, 7.831, 24.149], [6.686, 3.177, 19.698], [8.286, 0.845, 22.567], [5.894, 2.583, 24.585], [3.118, 10.064, 16.926], [5.473, 2.519, 18.167], [3.036, 4.323, 22.576], [4.401, 4.551, 18.654], [1.789, 0.833, 24.164], [5.494, 4.591, 14.564], [4.366, 9.661, 20.962], [7.107, 6.107, 19.886], [6.172, 6.878, 16.902], [8.394, 7.754, 20.392], [0.642, 2.581, 24.587], [5.565, 4.328, 22.772], [5.522, 6.336, 18.592], [0.342, 5.951, 19.006], [4.46, 6.081, 23.055], [0.316, 4.328, 22.774], [5.904, 6.086, 24.577], [4.194, 7.806, 18.693], [9.407, 2.774, 20.849], [3.048, 7.833, 22.573], [5.564, 0.835, 22.773], [4.447, 2.582, 23.064], [1.98, 6.376, 20.049], [3.125, 0.725, 20.387], [2.595, 8.357, 15.816], [5.905, 9.579, 24.579], [1.168, 9.817, 17.642], [5.574, 7.832, 22.761], [1.41, 7.294, 13.196], [7.042, 0.834, 24.156], [3.932, 2.604, 20.799], [4.459, 9.583, 23.057], [0.216, 9.828, 19.394], [3.085, 2.584, 24.545], [3.316, 7.897, 20.453], [8.286, 4.322, 22.568], [8.095, 4.342, 20.434], [0.652, 6.084, 24.581], [1.951, 9.36, 20.288], [3.093, 9.584, 24.529], [1.441, 4.017, 19.384], [0.316, 0.835, 22.774], [3.034, 0.845, 22.578], [3.184, 4.487, 20.312], [9.406, 9.499, 20.959], [1.791, 4.328, 24.164], [8.336, 2.583, 24.536], [9.546, 5.992, 20.886], [0.326, 7.832, 22.764], [9.956, 7.831, 19.04], [8.299, 7.833, 22.563], [10.455, 2.562, 19.103], [1.325, 7.052, 15.14], [1.231, 1.224, 19.911], [0.652, 9.578, 24.58], [4.37, 6.09, 20.924], [6.545, 0.946, 18.041], [3.784, 0.969, 18.481], [0.002, 0.543, 16.14], [4.185, 1.054, 14.004], [7.0, 9.448, 17.083], [2.077, 7.36, 11.238], [0.613, 6.064, 16.99], [0.075, 2.765, 17.048], [10.169, 8.616, 14.912], [4.898, 7.709, 14.96], [9.447, 0.771, 18.714], [2.348, 0.899, 15.693], [4.916, 9.804, 16.171], [2.241, 3.433, 15.968], [9.238, 4.535, 16.351], [6.761, 3.665, 16.859], [7.428, 0.606, 20.209]]}, "structure_after_r2SCAN": {"cell_angstrom": [10.5, 10.5, 30.0], "elements": "O Si O O O O Si O O O Si O O O Si O O Si O Si O Si O O O Si O Si Si O Si Si O O O O Si O O O O O Si O O O O O Si Si Si Si O O O O O O O O Si O O Si Si Si O O Si O Si O Hf O O O Hf Hf Hf O O O Hf Hf O O O Hf Hf O O Hf O O O O Hf O O Hf Hf Hf O O O O O O Hf O Hf O O O O O Hf O Hf Hf O Hf O Hf O O O O O O Hf O Hf O O O O O Hf Hf O O O O O Pb Sr Pb Pb O O O Sr O O O Pb Pb O Pb", "tags": "1010111101100101101110101000101111011100001000010010101001000001011011002222222111221221121211111221122211222111212121212121212122112212121112111111111111111111", "positions_angstrom": [[6.821, 2.517, 14.406], [9.276, 6.598, 9.13], [1.467, 10.027, 10.561], [2.996, 5.014, 5.413], [7.318, 1.763, 11.983], [6.788, 6.761, 12.22], [10.039, 4.349, 13.101], [0.177, 10.248, 12.768], [1.563, 6.036, 7.144], [8.888, 6.472, 10.682], [0.2, 0.312, 11.26], [9.256, 2.443, 7.698], [2.486, 1.594, 9.138], [5.368, 9.753, 13.13], [8.118, 1.306, 7.587], [9.226, 0.107, 10.642], [3.393, 3.762, 13.604], [5.619, 5.34, 8.684], [3.955, 0.403, 11.36], [2.848, 0.345, 10.149], [9.24, 2.928, 13.45], [3.418, 9.474, 7.667], [4.793, 3.024, 16.012], [8.483, 7.932, 8.612], [6.63, 10.286, 10.763], [4.455, 5.193, 6.116], [5.246, 6.572, 5.754], [1.819, 4.564, 6.481], [6.09, 3.715, 15.328], [4.248, 5.209, 7.774], [5.326, 9.801, 11.545], [10.458, 3.082, 10.475], [0.535, 4.633, 14.308], [8.945, 2.611, 10.362], [0.328, 7.123, 9.077], [4.928, 8.215, 11.027], [9.487, 9.509, 13.614], [0.169, 4.288, 11.582], [0.644, 3.569, 8.985], [4.739, 2.2, 7.83], [10.146, 8.079, 6.703], [4.772, 8.794, 7.092], [8.407, 6.82, 12.198], [6.522, 4.073, 8.165], [7.016, 1.912, 6.553], [3.622, 9.763, 9.27], [6.17, 6.789, 8.212], [8.469, 0.338, 13.909], [5.922, 2.996, 7.074], [5.887, 7.631, 6.839], [7.84, 1.067, 10.547], [8.675, 8.676, 7.186], [4.248, 6.182, 12.485], [8.685, 10.321, 7.235], [0.772, 1.832, 11.171], [0.257, 4.085, 6.378], [2.465, 3.141, 7.002], [8.783, 8.304, 12.746], [2.119, 8.528, 7.52], [7.323, 1.287, 9.001], [10.026, 3.853, 7.831], [3.101, 0.407, 6.934], [5.366, 3.873, 5.814], [5.393, 6.71, 11.437], [0.922, 7.451, 7.583], [7.99, 1.873, 13.43], [8.949, 5.597, 13.105], [9.201, 5.213, 8.231], [4.042, 5.192, 13.823], [5.388, 5.562, 10.266], [3.167, 1.871, 7.682], [7.318, 8.254, 6.349], [9.734, 3.278, 22.792], [8.379, 10.282, 24.252], [3.129, 6.778, 24.262], [8.379, 6.778, 24.254], [9.747, 6.777, 22.785], [7.078, 5.026, 23.891], [9.747, 10.28, 22.784], [3.195, 6.168, 14.827], [6.875, 9.04, 19.045], [9.364, 5.065, 18.537], [1.832, 8.528, 23.892], [7.084, 8.529, 23.884], [6.768, 3.65, 19.563], [8.321, 1.542, 22.302], [5.929, 3.28, 24.32], [3.288, 10.446, 16.871], [5.484, 3.068, 18.024], [3.071, 5.021, 22.311], [4.553, 5.34, 18.489], [1.824, 1.53, 23.899], [5.604, 4.977, 14.39], [4.37, 10.343, 20.696], [7.127, 6.637, 19.765], [6.256, 7.484, 16.754], [8.4, 8.343, 20.139], [0.677, 3.278, 24.322], [5.6, 5.026, 22.507], [5.616, 7.313, 18.51], [0.354, 6.563, 18.778], [4.495, 6.779, 22.79], [0.351, 5.026, 22.509], [5.939, 6.784, 24.312], [4.039, 8.698, 18.352], [9.482, 3.415, 20.626], [3.083, 8.531, 22.308], [5.599, 1.532, 22.508], [4.483, 3.28, 22.799], [1.994, 7.054, 19.771], [3.135, 1.414, 20.166], [2.711, 8.871, 15.556], [5.94, 10.277, 24.314], [1.255, 10.284, 17.445], [5.61, 8.53, 22.496], [1.238, 7.42, 13.118], [7.078, 1.531, 23.891], [3.966, 3.296, 20.484], [4.494, 10.28, 22.792], [0.222, 10.449, 19.139], [3.12, 3.281, 24.28], [3.246, 8.626, 20.204], [8.322, 5.02, 22.303], [8.12, 4.939, 20.203], [0.688, 6.782, 24.316], [1.869, 10.064, 20.224], [3.128, 10.282, 24.264], [1.482, 4.678, 19.113], [0.351, 1.533, 22.508], [3.07, 1.542, 22.313], [3.259, 5.217, 19.994], [9.378, 10.112, 20.677], [1.826, 5.026, 23.898], [8.371, 3.28, 24.271], [9.592, 6.656, 20.626], [0.362, 8.529, 22.499], [9.909, 8.451, 18.757], [8.334, 8.531, 22.298], [10.495, 3.185, 18.856], [1.389, 7.56, 15.085], [1.285, 1.858, 19.551], [0.687, 10.276, 24.315], [4.39, 6.891, 20.644], [6.537, 1.496, 17.864], [3.856, 1.537, 18.279], [0.267, 1.034, 15.814], [4.331, 1.369, 13.928], [7.098, 10.05, 16.874], [2.073, 7.197, 11.254], [0.687, 6.606, 16.782], [0.053, 3.242, 16.824], [10.184, 8.886, 14.925], [4.982, 8.077, 14.836], [9.432, 1.389, 18.553], [2.516, 1.312, 15.585], [5.034, 10.29, 15.978], [2.269, 3.882, 15.824], [9.215, 5.006, 16.142], [6.934, 4.076, 16.646], [7.492, 1.292, 20.022]]}, "run_times": ["melt and quench of 2 cells with the learned potential PET-MAD, 64 runs (160 atoms): 2,044 to 4,398 s each on 4 vCPUs (AMD EPYC, Intel Xeon).", "r²SCAN relaxation, 128 runs (160 atoms): 132 to 1,260 s each on 16 vCPUs (AMD EPYC, Intel Xeon).", "HSE06 single point, 4 runs (160 atoms): 402 to 963 s each on 16 vCPUs (AMD EPYC, Intel Xeon)."]}